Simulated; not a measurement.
{"formula": "La3Bi5O12", "space_group": "I-43m", "property": "refractive index and optical absorption", "method": {"name": "r²SCAN by independent particles, moved to HSE06's gap, without excitons, local fields, phonons or spin–orbit coupling", "program": "dft", "known_error": "In our tests on 54 crystals with direct gaps over 1.2 eV, it missed the refractive index measured below the gap by 3% on average, while Abbe numbers were about a quarter too high, and absorption near the edge was often only half the measured."}, "notes": ["If p, d or f levels of Bi form a band edge, spin–orbit coupling mixes them, which can brighten a weak or forbidden transition, though not one that parity forbids. r²SCAN misplaces the f levels of La, so the transitions from or to them are unreliable.", "The onsets share the error of HSE06's gap. In our tests on 150 semiconductors to which it gave 1 to 4 eV, HSE06 missed the measured gap by 0.3 eV on average, and was up to about 1 eV too narrow in ionic ones.", "Coordinates of k are in the reciprocal axes of the conventional cell.", "The remaining notes are on the crystal's structure and ground state.", "With spin–orbit coupling a gap in r²SCAN is usually too narrow, so it needn't be nearer the real one than the gap without."], "caution": "Some of these results are doubtful; see the notes after them.", "values": {"refractive_index_at_long_wavelengths": 2.15, "electronic_permittivity": 4.6, "refractive_index_at_589_nm": 2.23, "abbe_number": 19, "onset_of_direct_absorption_at_1_per_μm_eV": 3.91, "onset_above_band_gap_eV": 0.0, "onset_of_direct_absorption_at_10_per_μm_eV": 4.12, "direct_absorption_at_589_nm_per_μm": 0, "efficiency_of_an_ideal_solar_cell_0.5_μm_thick_by_direct_absorption_percent": 0.1}, "structure": {"cell": {"a": 11.355}, "sites": [["La", "12d", 0.25, 0.5, 0], ["Bi", "8c", 0.2446, 0.2446, 0.2446], ["Bi", "12e", 0.2786, 0, 0], ["O", "24g", 0.1032, 0.1032, 0.3884], ["O", "24g", 0.1359, 0.1359, 0.6621]], "relaxed_in": "r²SCAN", "starting_structure": "a guess, made by putting other elements into another crystal's structure, and relaxing or resizing it with learned potentials"}, "ground_state": {"method": "r²SCAN", "program": "dft", "energy_above_hull_meV_per_atom": 0, "magnetic_order": "none"}, "notes_on_the_results": {"notes": ["Every transition is moved up by 0.62 eV, which makes the least direct gap 3.91 eV, as in HSE06. That is also its band gap.", "The transition across r²SCAN's least direct gap, at a point near k = (0.27, 0.2, 0.2), is weak: its Kane energy 2|p|²/m is 0.15 eV, as a mean over polarisations. The first transition at that point whose mean Kane energy is 1 eV or more lies 0.59 eV higher.", "Up to 11 eV, the mean ε₂, smoothed, has peaks of 3.4 at 4.4 eV and 7.2 at 7.0 eV.", "Spin–orbit coupling, which is left out, narrows the least direct gap by 0.08 eV, and may move the onsets by as much.", "The remaining notes are on the crystal's structure and ground state.", "The ground state's band edges weren't searched for again with spin–orbit coupling, so its gap with that may be too wide.", "Without spin–orbit coupling, a wide gap in r²SCAN of an oxide of Bi is typically within about 10% of the measured edge of absorption."]}, "run_times": {"this_property": ["HSE06 single point with band energies (40 atoms, 2×2×2 k-mesh, bands at 3 k-points): 93 s on 16 vCPUs (AMD EPYC).", "r²SCAN single point with independent-particle optics (40 atoms, 3×3×3 k-mesh, 216 empty bands): 5.7 min on 16 vCPUs (AMD EPYC).", "r²SCAN single point with independent-particle optics (40 atoms, 3×3×3 k-mesh, 1 k-point for the optics, 141 empty bands): 2.4 min on 4 vCPUs (AMD EPYC).", "Together these used 2.1 vCPU-hours."]}}